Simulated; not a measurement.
{"formula": "TiPtAl", "space_group": "P6_3/mmc", "property": "Bader charges", "method": {"name": "r²SCAN, with Bader's analysis of the density", "program": "our DFT code", "known_error": "In our tests on over 100 crystals, our DFT code's and VASP's mean charges of an element differed by 0.01 e in the median, and by about 0.3 e at most, in perchlorates, where our DFT code's match a calculation with all the electrons."}, "notes": ["Sites are numbered by element in the order of the structure's list, and are given only where an element's atoms differ by 0.05 e or more.", "A Bader charge is not an oxidation state: in a salt it's usually smaller, and in an alloy it also counts how the atoms share the space.", "Our own script averages the atoms' charges, and gives any maximum of the density on a bond between two like atoms of a non-metal or metalloid to those atoms.", "Electrons between the atoms, as in an electride, count as an atom's unless the density has a maximum there.", "The values leave out spin–orbit coupling.", "The remaining notes are on the crystal's structure and ground state.", "A crystal with this formula and space group has been made, but this one began from another, predicted structure, and needn't have the same arrangement of atoms.", "r²SCAN can give a metal moments that are too large, or that the real one lacks, and can choose the wrong order."], "caution": "The crystal's structure or ground state is in some doubt; see the notes after the results.", "structure": {"cell": {"a": 4.321, "c": 11.571}, "sites": [["Ti", "2a", 0, 0, 0], ["Ti", "2b", 0, 0, 0.25], ["Pt", "4f", "1/3", "2/3", 0.1283], ["Al", "4f", "1/3", "2/3", 0.6032]], "relaxed_in": "r²SCAN", "starting_structure": "a calculated one from the Alexandria database"}, "values": {"mean_charges_e": {"Ti": 1.4, "Pt": -3.16, "Al": 1.76}, "charges_of_unlike_sites_e": {"Ti1": 1.37, "Ti2": 1.44}, "mean_basin_volumes_Å3": {"Ti": 10.5, "Pt": 29.2, "Al": 7.1}}, "ground_state": {"method": "r²SCAN", "program": "our DFT code", "energy_above_hull_meV_per_atom": 29, "magnetic_order": "antiferromagnetic"}, "notes_on_the_results": {"notes": ["The remaining notes are on the crystal's structure and ground state.", "The crystal lies 29 meV per atom above another structure of this formula, one built by analogy with a form of HfPtAl, in space group P-62c."]}, "run_times": {"this_property": ["Our DFT code, r²SCAN single point with Bader charges (24 atoms, 360 k-points, spin-polarised): 1.8 min on 16 vCPUs (Intel Xeon)."]}}